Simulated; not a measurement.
{"formula": "Ti3Pd4Zn2", "space_group": "C2/m", "property": "relaxed structure and formation energy", "method": {"name": "r²SCAN", "program": "dft", "known_error": "On alloys and other crystals with few anions or none in our tests, it missed measured formation enthalpies by 0.05 eV per atom and volumes by 1.5% on average. Its competing phases and elements may have used any of our builds. Put on one zero, their energies agreed within 0.13 meV per atom in nine of ten, but about one magnetic run in fifty ended in another state."}, "notes": ["A learned potential took the relaxation's first steps, and DFT finished it. No distortion of lower symmetry was looked for, except any that an order of spins or orbitals brings, so the crystal may be unstable against one.", "The hull is built from a list of measured and predicted phases of these elements, in the same method. Most of those were relaxed by a learned potential and then loosely by DFT, which in a few left the potential's cell as it was.", "In our tests the cohesive energies of 22 transition metals missed by 0.4 eV per atom on average, and a compound carries its elements' errors in proportion.", "The states at the Fermi level are averaged over about 0.1 eV.", "A label such as Ti1 counts that element's sites, in the structure's order.", "The formation energy is relative to ω-Ti (lower in r²SCAN than its usual form), fcc Pd (ferromagnetic in r²SCAN, unlike the real metal; the moments lower that metal by about 10 meV per Pd atom) and hcp Zn.", "Our list of phases has no other structure of this formula, so none was compared.", "r²SCAN can give a metal moments that are too large, or that the real one lacks, and can choose the wrong order."], "structure": {"cell": {"a": 8.369, "b": 4.004, "c": 8.229, "beta": 103.89}, "sites": [["Ti", "2a", 0, 0, 0], ["Ti", "4i", 0.326, 0, 0.4292], ["Pd", "4i", -0.0038, 0, 0.3279], ["Pd", "4i", 0.3338, 0, 0.1038], ["Zn", "4i", 0.3387, 0, 0.7782]], "relaxed_in": "r²SCAN", "before_relaxation": {"source": "a calculated one from the Alexandria database", "space_group": "C2/m", "cell": {"a": 8.41, "b": 4.044, "c": 8.288, "beta": 104.3}, "sites": [["Ti", "2a", 0, 0, 0], ["Ti", "4i", 0.3294, 0, 0.4274], ["Pd", "4i", 0.0022, 0, 0.3311], ["Pd", "4i", 0.3357, 0, 0.104], ["Zn", "4i", 0.3354, 0, 0.7759]]}}, "values": {"formation_energy_eV_per_atom": -0.562, "energy_above_hull_meV_per_atom": 23, "cohesive_energy_eV_per_atom": 4.27, "band_gap_eV": 0.0, "states_at_fermi_level_per_eV_per_atom": 0.53, "unenhanced_sommerfeld_coefficient_mJ_per_K2_per_mol_of_atoms": 1.25, "density_g_per_cm3": 8.68, "volume_Å3_per_atom": 14.87, "magnetic_order": "antiferromagnetic", "kind_of_order_is_decided_in_this_method": true, "net_moment_μB_per_formula_unit": 0.0, "dimensions_of_bonding": 3, "is_polar": false, "nearest_neighbours_Å": {"Pd–Zn": 2.68, "Ti–Pd": 2.68}, "neighbours": {"Ti1": "8 Pd (4 at 2.69, 2 at 2.71 and 2 at 2.72 Å) and 4 Zn at 2.82 Å [cuboctahedron]", "Ti2": "6 Pd at 2.68 to 2.96 Å, 3 Zn (2 at 2.77 and 1 at 2.85 Å) and 3 Ti (2 at 2.77 and 1 at 2.87 Å) [cuboctahedron]", "Pd1": "6 Ti at 2.68 to 2.96 Å, 3 Zn (2 at 2.69 and 1 at 2.73 Å) and 3 Pd (1 at 2.82 and 2 at 2.84 Å) [cuboctahedron]", "Pd2": "4 Zn (1 at 2.68, 1 at 2.69 and 2 at 2.78 Å), 4 Ti (3 at 2.69 and 1 at 2.72 Å) and 4 Pd (2 at 2.78 and 2 at 2.84 Å) [cuboctahedron]", "Zn": "7 Pd at 2.68 to 2.78 Å and 5 Ti (2 at 2.77, 2 at 2.82 and 1 at 2.85 Å) [cuboctahedron]"}, "shortest_distances_of_other_pairs_Å": {"Zn–Zn": 3.99}, "lowest_mixture_of_other_formulas": [{"formula": "Ti2Pd3Zn", "space_group": "P4mm", "share_of_atoms": 0.667, "formation_energy_eV_per_atom": -0.617, "structure_is_by_analogy": true}, {"formula": "TiPdZn", "space_group": "P6_3/mmc", "share_of_atoms": 0.333, "formation_energy_eV_per_atom": -0.524, "structure_is_by_analogy": true}], "energy_above_that_mixture_meV_per_atom": 23}, "run_times": {"relaxation_and_ground_state": ["The learned potential PET-MAD, first guess at the structure, which DFT may not use (9 atoms): 15 s on 4 vCPUs (AMD EPYC).", "r²SCAN single point, 2 runs (9 atoms): 11 s (72 k-points, spin-polarised) and 12 s (288 k-points, light settings) on 4 vCPUs (AMD EPYC).", "r²SCAN single point, 15 runs (spin-polarised): from 8 s (9 atoms, 288 k-points, light settings) to 54 s (36 atoms, 72 k-points, light settings) on 16 vCPUs (AMD EPYC), summing to 6.2 min.", "r²SCAN relaxation, 2 runs (spin-polarised): 30 s (9 atoms, 300 k-points, 7 steps) and 35 s (18 atoms, 160 k-points, 6 steps) on 16 vCPUs (AMD EPYC).", "r²SCAN single point, 2 runs (spin-polarised, light settings): 53 s (18 atoms, 150 k-points) and 78 s (9 atoms, 288 k-points) on 16 vCPUs (AMD EPYC).", "r²SCAN single point with band energies (18 atoms, 392 k-points, bands at 239 k-points, spin-polarised): 93 s on 16 vCPUs (AMD EPYC).", "Together these used 3.0 vCPU-hours."]}}